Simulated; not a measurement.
{"formula": "Y12Ni6Te", "space_group": "Im-3", "property": "magnetic ground state among collinear orders", "method": {"name": "r²SCAN", "program": "dft", "known_error": "On metals of V to Ni other than oxides and halides in our tests, it told rightly whether a magnet has a net moment or is an antiferromagnet in 82 of 96, made strong magnets' net moments 14% too large on average, and gave moments to 13 of 22 that have no magnetic order. Its competing phases and elements may have used any of our builds. Put on one zero, their energies agreed within 0.13 meV per atom in nine of ten, but about one magnetic run in fifty ended in another state."}, "notes": ["The values leave out spin–orbit coupling."], "structure": {"cell": {"a": 9.772}, "sites": [["Y", "24g", 0, 0.1888, 0.3094], ["Ni", "12e", 0.1234, 0, 0.5], ["Te", "2a", 0, 0, 0]], "relaxed_in": "r²SCAN", "starting_structure": "a calculated one from the Alexandria database"}, "values": {"magnetic_order": "none", "kind_of_order_is_decided_in_this_method": true, "net_moment_μB_per_formula_unit": 0.0}, "ground_state": {"method": "r²SCAN", "program": "dft", "energy_above_hull_meV_per_atom": 13}, "notes_on_the_results": {"notes": ["No lower state came from starting with parallel or opposed spins."]}}